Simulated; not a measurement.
{"formula": "C26H30N4O9", "space_group": "C2", "property": "Bader charges", "method": {"name": "r²SCAN+rVV10, with Bader's analysis of the density", "program": "our DFT code", "known_error": "In our tests on over 100 crystals, our DFT code's and VASP's mean charges of an element differed by 0.01 e in the median, and by about 0.3 e at most, in perchlorates, where our DFT code's match a calculation with all the electrons."}, "notes": ["Sites are numbered by element in the order of the structure's list, and are given only where an element's atoms differ by 0.05 e or more.", "A Bader charge is not an oxidation state: in a salt it's usually smaller, and in an alloy it also counts how the atoms share the space.", "Our own script averages the atoms' charges, and gives any maximum of the density on a bond between two like atoms of a non-metal or metalloid to those atoms.", "The remaining notes are on the crystal's structure and ground state.", "In a crystal of molecules, the gap in r²SCAN+rVV10 was typically 35 to 45% narrower than by G₀W₀ in our tests."], "values": {"mean_charges_e": {"C": 0.25, "H": 0.1, "O": -0.85, "N": -0.45}, "charges_of_unlike_sites_e": {"C1": 1.53, "C2": 0.36, "C3": 0.36, "C4": -0.03, "C5": 0.4, "C6": 0.38, "C7": -0.02, "C8": -0.01, "C9": -0.02, "C10": 0.01, "C11": -0.02, "C12": 0.23, "C13": 0.0, "H1": 0.61, "H2": 0.02, "H3": 0.03, "H4": 0.03, "H5": 0.13, "H6": 0.04, "H7": 0.09, "H8": 0.1, "H9": 0.09, "H10": 0.04, "H11": 0.03, "H12": 0.02, "H13": 0.11, "H14": 0.08, "H15": 0.1, "O1": -1.24, "O2": -1.24, "O3": -0.99, "O4": -0.5, "O5": -0.48, "N1": -1.27, "N2": 0.36}, "mean_basin_volumes_Å3": {"C": 9.3, "H": 5.9, "O": 17.2, "N": 9.2}}, "structure": {"cell": {"a": 25.407, "b": 5.057, "c": 9.843, "beta": 101.3}, "sites": [["C", "4c", 0.0282, 0, 0.7493], ["C", "4c", 0.0448, 0.1706, 0.4258], ["C", "4c", 0.0492, 0.2973, 0.5684], ["C", "4c", 0.0787, 0.3164, 0.3394], ["C", "4c", 0.0867, 1.0149, 0.8217], ["C", "4c", 0.0953, 0.0753, 0.971], ["C", "4c", 0.1267, 0.857, 0.7616], ["C", "4c", 0.1382, 0.7796, 0.1612], ["C", "4c", 0.1435, 0.9858, 0.0703], ["C", "4c", 0.182, 0.6948, 0.258], ["C", "4c", 0.1933, 0.1074, 0.077], ["C", "4c", 0.231, 0.8206, 0.2633], ["C", "4c", 0.2373, 0.0261, 0.1743], ["H", "4c", 0.0048, 0.5833, 0.9259], ["H", "4c", 0.04, 0.5088, 0.5588], ["H", "4c", 0.0583, -0.0354, 0.4395], ["H", "4c", 0.069, 0.527, 0.3355], ["H", "4c", 0.0593, 0.1056, 0.0136], ["H", "4c", 0.071, 0.2408, 0.2339], ["H", "4c", 0.0903, 0.2817, 0.6247], ["H", "4c", 0.0992, 0.688, 0.1553], ["H", "4c", 0.1211, 0.6467, 0.7783], ["H", "4c", 0.1209, 0.2884, 0.386], ["H", "4c", 0.1236, 0.8917, 0.6508], ["H", "4c", 0.167, 0.9137, 0.8137], ["H", "4c", 0.1791, 0.5371, 0.3301], ["H", "4c", 0.1969, 0.2685, 0.0068], ["H", "4c", 0.2238, 0.6186, 0.817], ["O", "2a", 0, 0.4639, 0], ["O", "4c", 0.0032, 0.8464, 0.2104], ["O", "4c", 0.1031, 0.2748, 0.873], ["O", "4c", 0.1817, 0.3703, 0.6199], ["O", "4c", 0.2267, 0.0355, 0.5665], ["N", "4c", 0.0124, 0.1656, 0.642], ["N", "4c", 0.2228, 0.2363, 0.6336]], "relaxed_in": "r²SCAN+rVV10", "starting_structure": "a measured one from the Crystallography Open Database"}, "ground_state": {"method": "r²SCAN+rVV10", "program": "our DFT code", "energy_above_hull_meV_per_atom": 307, "magnetic_order": "none"}, "notes_on_the_results": {"notes": ["The remaining notes are on the crystal's structure and ground state.", "Its volume ends 8% smaller and its cell's b ends 8% shorter than in the measured structure from which it began. The calculation leaves out thermal and zero-point expansion."]}, "run_times": {"this_property": ["Our DFT code, r²SCAN+rVV10 single point with Bader charges (69 atoms, 80 k-points): 35 s on 16 vCPUs (AMD EPYC)."]}}